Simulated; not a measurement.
{"material": "amorphous Nb₀.₈P₀.₂O₂.₅ on 4H-SiC", "family": "amorphous insulators on GaN and silicon carbide", "design": {"channel": "4H-SiC", "host": "Nb", "guest": "P", "share": 0.2, "nitrogen": 0}, "what": "one periodic stack of amorphous Nb₀.₈P₀.₂O₂.₅ and 4H-SiC(0001), with two interfaces", "formula": "Nb21C120H24O77P5Si120", "method": "Quenched from the melt with the learned potential PET-MAD, and partly relaxed in r²SCAN with the channel's inner planes held. The barriers use this stack's line-up, HSE06 edges for the channel, and dielectric-dependent PBE0 edges for the vibrating glass. The channel is two mirrored halves, whose backs are capped with hydrogen and face each other across a gap.", "check_against_measurements": {"summary": "Barriers for holes were compared with 18 photoemission values from three groups, mostly of simple oxides on GaN. A change of insulator within one group's values was 0.63 eV off, against 1.03 eV for predicting no change, but among the metal oxides alone it was hardly better than predicting no change. Barriers for electrons failed the same check (1.6 eV off, no better than no change), and oxynitrides, the interface's own dipole and the other properties are unchecked.", "properties": {"barrier for holes": {"bar": "missed, with an error in a change of 0.63 eV, where 0.5 was allowed and predicting no change gives 1.03", "least_change_taken_as_resolved": "0.65 eV"}}, "failed": {"barrier for electrons": "an error in a change of 1.63 eV, against a bar of 0.50 and 1.60 for predicting no change"}}, "known_limit": "Against 12 measured cases on GaN and SiC, ten of this method's conduction edges were within about 0.8 eV, as often high as low. MgO's was about 3 eV too low, and that of an oxide of Al and Ti 1.5 eV too high. So a change in the barrier for electrons between insulators was no better than predicting none.", "caveats": ["By our own rule, a cell is partly crystallised if its cations' strongest Bragg peak is over half a perfect crystal's. Glassy ones have 0.15 to 0.4 of it, and some lie between.", "The hybrid's gaps of these glasses can miss those of real films by about 2 eV either way. Silica's is 9.9 eV against a measured 8.9 (Afanas'ev and Stesmans, 2000), and MgO's barriers on GaN are 2.3 eV for holes and 0.1 for electrons, against a measured 1.2 and 2.8 (Supardan and colleagues, 2019)."], "quench_ps": 13.8, "partly_crystallised": false, "strongest_bragg_peak_of_the_cations": 0.248, "barriers_ev": {"electrons": 0.649, "holes": 1.586}, "r2scan_gap_at_one_k_point_ev": 2.368, "largest_force_left_ev_angstrom": 0.231, "structure_from_learned_potential": {"lattice_angstrom": [[9.228, 5.328, 0.0], [-9.228, 5.328, 0.0], [0.0, 0.0, 47.215]], "sites_fractional": [["Si", 0.0012, 0.5006, 0.5806], ["Si", 0.1703, 0.8369, 0.5816], ["Si", 0.997, 0.0005, 0.5812], ["Si", 0.1639, 0.3308, 0.5811], ["Si", 0.3319, 0.6731, 0.5806], ["Si", 0.33, 0.166, 0.5817], ["Si", 0.5079, 0.4997, 0.5822], ["Si", 0.6664, 0.833, 0.5793], ["Si", 0.5003, 0.004, 0.5805], ["Si", 0.67, 0.3322, 0.5792], ["Si", 0.8345, 0.6689, 0.5812], ["Si", 0.8292, 0.1625, 0.5805], ["C", 0.1649, 0.6687, 0.5667], ["C", 0.3336, 0.0024, 0.5672], ["C", 0.1652, 0.1668, 0.5676], ["C", 0.3351, 0.5012, 0.5697], ["C", 0.4998, 0.8359, 0.5674], ["C", 0.4994, 0.3307, 0.5678], ["C", 0.6672, 0.6665, 0.5668], ["C", 0.8329, 0.9997, 0.5665], ["C", 0.6668, 0.1653, 0.5661], ["C", 0.835, 0.502, 0.5674], ["C", 0.0021, 0.8358, 0.5683], ["C", 0.9982, 0.3312, 0.5676], ["Si", 0.1661, 0.6673, 0.5272], ["Si", 0.3333, 0.0005, 0.5274], ["Si", 0.1663, 0.1666, 0.5275], ["Si", 0.3339, 0.5002, 0.5282], ["Si", 0.4997, 0.8339, 0.5273], ["Si", 0.4995, 0.3326, 0.5276], ["Si", 0.6666, 0.6663, 0.5272], ["Si", 0.8335, 0.0001, 0.527], ["Si", 0.6665, 0.1661, 0.5268], ["Si", 0.8339, 0.5007, 0.5273], ["Si", 0.0005, 0.8338, 0.5278], ["Si", 0.9996, 0.3327, 0.5274], ["C", 0.1667, 0.5, 0.5139], ["C", 0.3333, 0.8333, 0.5139], ["C", 0.1667, 1.0, 0.5139], ["C", 0.3333, 0.3333, 0.5139], ["C", 0.5, 0.6667, 0.5139], ["C", 0.5, 0.1667, 0.5139], ["C", 0.6667, 0.5, 0.5139], ["C", 0.8333, 0.8333, 0.5139], ["C", 0.6667, 1.0, 0.5139], ["C", 0.8333, 0.3333, 0.5139], ["C", 0.0, 0.6667, 0.5139], ["C", 0.0, 0.1667, 0.5139], ["Si", 0.1667, 0.5, 0.4738], ["Si", 0.3333, 0.8333, 0.4738], ["Si", 0.1667, 1.0, 0.4738], ["Si", 0.3333, 0.3333, 0.4738], ["Si", 0.5, 0.6667, 0.4738], ["Si", 0.5, 0.1667, 0.4738], ["Si", 0.6667, 0.5, 0.4738], ["Si", 0.8333, 0.8333, 0.4738], ["Si", 0.6667, 1.0, 0.4738], ["Si", 0.8333, 0.3333, 0.4738], ["Si", 0.0, 0.6667, 0.4738], ["Si", 0.0, 0.1667, 0.4738], ["C", 0.1667, 0.6667, 0.4604], ["C", 0.3333, 0.0, 0.4604], ["C", 0.1667, 0.1667, 0.4604], ["C", 0.3333, 0.5, 0.4604], ["C", 0.5, 0.8333, 0.4604], ["C", 0.5, 0.3333, 0.4604], ["C", 0.6667, 0.6667, 0.4604], ["C", 0.8333, 0.0, 0.4604], ["C", 0.6667, 0.1667, 0.4604], ["C", 0.8333, 0.5, 0.4604], ["C", 0.0, 0.8333, 0.4604], ["C", 0.0, 0.3333, 0.4604], ["Si", 0.1667, 0.6667, 0.4204], ["Si", 0.3333, 0.0, 0.4204], ["Si", 0.1667, 0.1667, 0.4204], ["Si", 0.3333, 0.5, 0.4204], ["Si", 0.5, 0.8333, 0.4204], ["Si", 0.5, 0.3333, 0.4204], ["Si", 0.6667, 0.6667, 0.4204], ["Si", 0.8333, 0.0, 0.4204], ["Si", 0.6667, 0.1667, 0.4204], ["Si", 0.8333, 0.5, 0.4204], ["Si", 0.0, 0.8333, 0.4204], ["Si", 0.0, 0.3333, 0.4204], ["C", 1.0, 0.5, 0.4072], ["C", 0.1667, 0.8333, 0.4072], ["C", 0.0, 0.0, 0.4072], ["C", 0.1667, 0.3333, 0.4072], ["C", 0.3333, 0.6667, 0.4072], ["C", 0.3333, 0.1667, 0.4072], ["C", 0.5, 0.5, 0.4072], ["C", 0.6667, 0.8333, 0.4072], ["C", 0.5, 1.0, 0.4072], ["C", 0.6667, 0.3333, 0.4072], ["C", 0.8333, 0.6667, 0.4072], ["C", 0.8333, 0.1667, 0.4072], ["Si", 1.0, 0.5, 0.3671], ["Si", 0.1667, 0.8333, 0.3671], ["Si", 0.0, 0.0, 0.3671], ["Si", 0.1667, 0.3333, 0.3671], ["Si", 0.3333, 0.6667, 0.3671], ["Si", 0.3333, 0.1667, 0.3671], ["Si", 0.5, 0.5, 0.3671], ["Si", 0.6667, 0.8333, 0.3671], ["Si", 0.5, 1.0, 0.3671], ["Si", 0.6667, 0.3333, 0.3671], ["Si", 0.8333, 0.6667, 0.3671], ["Si", 0.8333, 0.1667, 0.3671], ["C", 0.1667, 0.6667, 0.3537], ["C", 0.3333, 0.0, 0.3537], ["C", 0.1667, 0.1667, 0.3537], ["C", 0.3333, 0.5, 0.3537], ["C", 0.5, 0.8333, 0.3537], ["C", 0.5, 0.3333, 0.3537], ["C", 0.6667, 0.6667, 0.3537], ["C", 0.8333, 0.0, 0.3537], ["C", 0.6667, 0.1667, 0.3537], ["C", 0.8333, 0.5, 0.3537], ["C", 0.0, 0.8333, 0.3537], ["C", 0.0, 0.3333, 0.3537], ["H", 0.1667, 0.6667, 0.3311], ["H", 0.3333, 0.0, 0.3311], ["H", 0.1667, 0.1667, 0.3311], ["H", 0.3333, 0.5, 0.3311], ["H", 0.5, 0.8333, 0.3311], ["H", 0.5, 0.3333, 0.3311], ["H", 0.6667, 0.6667, 0.3311], ["H", 0.8333, 0.0, 0.3311], ["H", 0.6667, 0.1667, 0.3311], ["H", 0.8333, 0.5, 0.3311], ["H", 0.0, 0.8333, 0.3311], ["H", 0.0, 0.3333, 0.3311], ["Si", 0.998, 0.4985, 0.0001], ["Si", 0.168, 0.8345, 0.0015], ["Si", 0.9943, 0.9981, 0.0001], ["Si", 0.1565, 0.3325, 0.9992], ["Si", 0.3332, 0.6708, 0.0003], ["Si", 0.3337, 0.1718, 0.0012], ["Si", 0.5006, 0.4958, 0.9994], ["Si", 0.6723, 0.8397, 0.9998], ["Si", 0.4995, 0.0019, 0.0007], ["Si", 0.6735, 0.3396, 0.9991], ["Si", 0.8377, 0.663, 0.9994], ["Si", 0.8354, 0.172, 0.0007], ["C", 0.1669, 0.6675, 0.0136], ["C", 0.3335, 0.0034, 0.0134], ["C", 0.1635, 0.167, 0.0123], ["C", 0.3327, 0.5005, 0.0108], ["C", 0.5023, 0.8353, 0.0128], ["C", 0.5022, 0.3341, 0.0137], ["C", 0.6678, 0.6671, 0.011], ["C", 0.8336, 0.0027, 0.0142], ["C", 0.6649, 0.1676, 0.0125], ["C", 0.8354, 0.5009, 0.0146], ["C", 0.0009, 0.8342, 0.0127], ["C", 0.9989, 0.3358, 0.0149], ["Si", 0.1662, 0.6663, 0.0536], ["Si", 0.3336, 0.001, 0.0537], ["Si", 0.1655, 0.1666, 0.0531], ["Si", 0.333, 0.5, 0.0527], ["Si", 0.5008, 0.8338, 0.0534], ["Si", 0.5009, 0.3337, 0.0535], ["Si", 0.6668, 0.6664, 0.0526], ["Si", 0.8335, 0.0006, 0.0537], ["Si", 0.6663, 0.1671, 0.0531], ["Si", 0.8337, 0.5, 0.0537], ["Si", 0.0001, 0.8332, 0.0533], ["Si", 0.9998, 0.3338, 0.0539], ["C", 0.1667, 0.5, 0.0665], ["C", 0.3333, 0.8333, 0.0665], ["C", 0.1667, 1.0, 0.0665], ["C", 0.3333, 0.3333, 0.0665], ["C", 0.5, 0.6667, 0.0665], ["C", 0.5, 0.1667, 0.0665], ["C", 0.6667, 0.5, 0.0665], ["C", 0.8333, 0.8333, 0.0665], ["C", 0.6667, 1.0, 0.0665], ["C", 0.8333, 0.3333, 0.0665], ["C", 0.0, 0.6667, 0.0665], ["C", 0.0, 0.1667, 0.0665], ["Si", 0.1667, 0.5, 0.1067], ["Si", 0.3333, 0.8333, 0.1067], ["Si", 0.1667, 1.0, 0.1067], ["Si", 0.3333, 0.3333, 0.1067], ["Si", 0.5, 0.6667, 0.1067], ["Si", 0.5, 0.1667, 0.1067], ["Si", 0.6667, 0.5, 0.1067], ["Si", 0.8333, 0.8333, 0.1067], ["Si", 0.6667, 1.0, 0.1067], ["Si", 0.8333, 0.3333, 0.1067], ["Si", 0.0, 0.6667, 0.1067], ["Si", 0.0, 0.1667, 0.1067], ["C", 0.1667, 0.6667, 0.12], ["C", 0.3333, 0.0, 0.12], ["C", 0.1667, 0.1667, 0.12], ["C", 0.3333, 0.5, 0.12], ["C", 0.5, 0.8333, 0.12], ["C", 0.5, 0.3333, 0.12], ["C", 0.6667, 0.6667, 0.12], ["C", 0.8333, 0.0, 0.12], ["C", 0.6667, 0.1667, 0.12], ["C", 0.8333, 0.5, 0.12], ["C", 0.0, 0.8333, 0.12], ["C", 0.0, 0.3333, 0.12], ["Si", 0.1667, 0.6667, 0.16], ["Si", 0.3333, 0.0, 0.16], ["Si", 0.1667, 0.1667, 0.16], ["Si", 0.3333, 0.5, 0.16], ["Si", 0.5, 0.8333, 0.16], ["Si", 0.5, 0.3333, 0.16], ["Si", 0.6667, 0.6667, 0.16], ["Si", 0.8333, 0.0, 0.16], ["Si", 0.6667, 0.1667, 0.16], ["Si", 0.8333, 0.5, 0.16], ["Si", 0.0, 0.8333, 0.16], ["Si", 0.0, 0.3333, 0.16], ["C", 1.0, 0.5, 0.1732], ["C", 0.1667, 0.8333, 0.1732], ["C", 0.0, 0.0, 0.1732], ["C", 0.1667, 0.3333, 0.1732], ["C", 0.3333, 0.6667, 0.1732], ["C", 0.3333, 0.1667, 0.1732], ["C", 0.5, 0.5, 0.1732], ["C", 0.6667, 0.8333, 0.1732], ["C", 0.5, 1.0, 0.1732], ["C", 0.6667, 0.3333, 0.1732], ["C", 0.8333, 0.6667, 0.1732], ["C", 0.8333, 0.1667, 0.1732], ["Si", 1.0, 0.5, 0.2133], ["Si", 0.1667, 0.8333, 0.2133], ["Si", 0.0, 0.0, 0.2133], ["Si", 0.1667, 0.3333, 0.2133], ["Si", 0.3333, 0.6667, 0.2133], ["Si", 0.3333, 0.1667, 0.2133], ["Si", 0.5, 0.5, 0.2133], ["Si", 0.6667, 0.8333, 0.2133], ["Si", 0.5, 1.0, 0.2133], ["Si", 0.6667, 0.3333, 0.2133], ["Si", 0.8333, 0.6667, 0.2133], ["Si", 0.8333, 0.1667, 0.2133], ["C", 0.1667, 0.6667, 0.2267], ["C", 0.3333, 0.0, 0.2267], ["C", 0.1667, 0.1667, 0.2267], ["C", 0.3333, 0.5, 0.2267], ["C", 0.5, 0.8333, 0.2267], ["C", 0.5, 0.3333, 0.2267], ["C", 0.6667, 0.6667, 0.2267], ["C", 0.8333, 0.0, 0.2267], ["C", 0.6667, 0.1667, 0.2267], ["C", 0.8333, 0.5, 0.2267], ["C", 0.0, 0.8333, 0.2267], ["C", 0.0, 0.3333, 0.2267], ["H", 0.1667, 0.6667, 0.2493], ["H", 0.3333, 0.0, 0.2493], ["H", 0.1667, 0.1667, 0.2493], ["H", 0.3333, 0.5, 0.2493], ["H", 0.5, 0.8333, 0.2493], ["H", 0.5, 0.3333, 0.2493], ["H", 0.6667, 0.6667, 0.2493], ["H", 0.8333, 0.0, 0.2493], ["H", 0.6667, 0.1667, 0.2493], ["H", 0.8333, 0.5, 0.2493], ["H", 0.0, 0.8333, 0.2493], ["H", 0.0, 0.3333, 0.2493], ["O", 0.0173, 0.7623, 0.8213], ["Nb", 0.6861, 0.5881, 0.6462], ["O", 0.8788, 0.2281, 0.7377], ["O", 0.8544, 0.6524, 0.9656], ["O", 0.1546, 0.3241, 0.617], ["O", 0.6113, 0.0433, 0.7734], ["Nb", 0.9964, 0.2808, 0.8399], ["Nb", 0.8413, 0.559, 0.7618], ["O", 0.5007, 0.0222, 0.6154], ["O", 0.0693, 0.2354, 0.9033], ["O", 0.7425, 0.4778, 0.6613], ["O", 0.8268, 0.8357, 0.8154], ["O", 0.7593, 0.3583, 0.7768], ["O", 0.8162, 0.809, 0.924], ["O", 0.8271, 0.457, 0.7247], ["O", 0.3602, 0.6365, 0.8919], ["O", 0.9317, 0.7827, 0.7717], ["P", 0.8304, 0.919, 0.9443], ["O", 0.404, 0.848, 0.7407], ["Nb", 0.7909, 0.2832, 0.7089], ["O", 0.1264, 0.3248, 0.9655], ["Nb", 0.3671, 0.5127, 0.6853], ["O", 0.1724, 0.6917, 0.859], ["O", 0.988, 0.013, 0.6159], ["O", 0.5492, 0.8932, 0.8207], ["O", 0.6095, 0.1253, 0.7117], ["O", 0.4689, 0.9764, 0.965], ["Nb", 0.5829, 0.6824, 0.7397], ["O", 0.8531, 0.3446, 0.9225], ["O", 0.4957, 0.4636, 0.9643], ["O", 0.0212, 0.4963, 0.6148], ["O", 0.4676, 0.4368, 0.8867], ["Nb", 0.6597, 0.8145, 0.8373], ["O", 0.8688, 0.2553, 0.8645], ["O", 0.7056, 0.6046, 0.7426], ["O", 0.6666, 0.0065, 0.6612], ["O", 0.7765, 0.7944, 0.6618], ["Nb", 0.3324, 0.9909, 0.6443], ["O", 0.8074, 0.1432, 0.6153], ["O", 0.03, 0.6084, 0.775], ["O", 0.0325, 0.4708, 0.8229], ["Nb", 0.1522, 0.1618, 0.6472], ["P", 0.407, 0.3237, 0.9456], ["O", 0.4028, 0.5308, 0.7275], ["O", 0.6481, 0.8603, 0.7195], ["Nb", 0.7958, 0.9561, 0.6443], ["O", 0.1571, 0.5012, 0.6741], ["Nb", 0.2819, 0.437, 0.8917], ["O", 0.5431, 0.4936, 0.6157], ["O", 0.3727, 0.5401, 0.6446], ["O", 0.9937, 0.4928, 0.9658], ["O", 0.4179, 0.716, 0.6892], ["P", 0.3311, 0.8409, 0.9532], ["O", 0.6939, 0.3637, 0.9655], ["O", 0.8432, 0.1841, 0.967], ["Nb", 0.7876, 0.2014, 0.7746], ["O", 0.3337, 0.7043, 0.9649], ["O", 0.6939, 0.8646, 0.9647], ["O", 0.2959, 0.6497, 0.798], ["O", 0.7552, 0.9018, 0.8712], ["O", 0.1961, 0.857, 0.6162], ["O", 0.5569, 0.7375, 0.774], ["O", 0.8595, 0.0544, 0.9263], ["O", 0.2534, 0.3004, 0.6745], ["O", 0.1348, 0.478, 0.9135], ["O", 0.5516, 0.5466, 0.6803], ["O", 0.6906, 0.3208, 0.6132], ["O", 0.8922, 0.1858, 0.8038], ["Nb", 0.4923, 0.8948, 0.7064], ["O", 0.9723, 0.1054, 0.6631], ["O", 0.063, 0.9568, 0.891], ["O", 0.5893, 0.2882, 0.8744], ["O", 0.9661, 0.9793, 0.9654], ["O", 0.7094, 0.5015, 0.9096], ["P", 0.8917, 0.7476, 0.8031], ["O", 0.019, 0.1166, 0.8494], ["Nb", 0.4364, 0.8479, 0.7868], ["O", 0.3129, 0.6886, 0.6144], ["O", 0.1891, 0.0219, 0.6622], ["O", 0.5137, 0.1693, 0.6574], ["O", 0.018, 0.6394, 0.9151], ["O", 0.6742, 0.8381, 0.6136], ["O", 0.2955, 0.8809, 0.7984], ["Nb", 0.9536, 0.0295, 0.8857], ["O", 0.8317, 0.6706, 0.6153], ["O", 0.1972, 0.3994, 0.857], ["O", 0.7753, 0.582, 0.8006], ["O", 0.4934, 0.2855, 0.9246], ["Nb", 0.8486, 0.5118, 0.9376], ["O", 0.302, 0.3473, 0.9292], ["O", 0.3594, 0.9079, 0.6756], ["O", 0.324, 0.841, 0.9215], ["Nb", 0.1892, 0.5149, 0.6365], ["O", 0.3383, 0.19, 0.9658], ["Nb", 0.1895, 0.6679, 0.8961], ["O", 0.8354, 0.2899, 0.6703], ["Nb", 0.6833, 0.1952, 0.6422], ["O", 0.5428, 0.6364, 0.8437], ["O", 0.1955, 0.8395, 0.966], ["Nb", 0.9812, 0.2864, 0.9354], ["O", 0.3079, 0.1568, 0.6165], ["P", 0.5702, 0.3787, 0.8948], ["Nb", 0.1333, 0.6593, 0.8113]]}, "structure_after_r2scan": {"lattice_angstrom": [[9.228, 5.328, 0.0], [-9.228, 5.328, 0.0], [0.0, 0.0, 47.215]], "sites_fractional": [["Si", 0.0008, 0.4993, 0.5803], ["Si", 0.1688, 0.834, 0.5807], ["Si", 0.9968, 0.9994, 0.5804], ["Si", 0.1646, 0.3303, 0.5802], ["Si", 0.3307, 0.6696, 0.5798], ["Si", 0.329, 0.1637, 0.581], ["Si", 0.5051, 0.4989, 0.5813], ["Si", 0.6662, 0.8312, 0.5792], ["Si", 0.4988, 0.0012, 0.5796], ["Si", 0.6685, 0.3311, 0.5789], ["Si", 0.8322, 0.6667, 0.5813], ["Si", 0.828, 0.1607, 0.5798], ["C", 0.1642, 0.6667, 0.5664], ["C", 0.3325, 0.0004, 0.5668], ["C", 0.165, 0.1658, 0.5672], ["C", 0.3341, 0.4997, 0.5688], ["C", 0.4993, 0.8338, 0.5673], ["C", 0.4985, 0.3297, 0.5678], ["C", 0.6662, 0.6652, 0.5666], ["C", 0.8322, 0.9981, 0.5662], ["C", 0.6656, 0.1643, 0.5658], ["C", 0.8343, 0.5007, 0.5675], ["C", 0.0005, 0.8336, 0.5683], ["C", 0.9976, 0.3299, 0.5676], ["Si", 0.1658, 0.6668, 0.5269], ["Si", 0.3332, 0.0003, 0.5271], ["Si", 0.1663, 0.1665, 0.5272], ["Si", 0.3337, 0.5, 0.5277], ["Si", 0.4997, 0.8334, 0.5271], ["Si", 0.4994, 0.3323, 0.5274], ["Si", 0.6665, 0.6661, 0.5271], ["Si", 0.8333, 0.9997, 0.5268], ["Si", 0.6663, 0.1659, 0.5266], ["Si", 0.8339, 0.5006, 0.5273], ["Si", 1.0, 0.8331, 0.5277], ["Si", 0.9994, 0.3324, 0.5273], ["C", 0.1667, 0.5, 0.5139], ["C", 0.3333, 0.8333, 0.5139], ["C", 0.1667, 1.0, 0.5139], ["C", 0.3333, 0.3333, 0.5139], ["C", 0.5, 0.6667, 0.5139], ["C", 0.5, 0.1667, 0.5139], ["C", 0.6667, 0.5, 0.5139], ["C", 0.8333, 0.8333, 0.5139], ["C", 0.6667, 1.0, 0.5139], ["C", 0.8333, 0.3333, 0.5139], ["C", 0.0, 0.6667, 0.5139], ["C", 0.0, 0.1667, 0.5139], ["Si", 0.1667, 0.5, 0.4738], ["Si", 0.3333, 0.8333, 0.4738], ["Si", 0.1667, 1.0, 0.4738], ["Si", 0.3333, 0.3333, 0.4738], ["Si", 0.5, 0.6667, 0.4738], ["Si", 0.5, 0.1667, 0.4738], ["Si", 0.6667, 0.5, 0.4738], ["Si", 0.8333, 0.8333, 0.4738], ["Si", 0.6667, 1.0, 0.4738], ["Si", 0.8333, 0.3333, 0.4738], ["Si", 0.0, 0.6667, 0.4738], ["Si", 0.0, 0.1667, 0.4738], ["C", 0.1667, 0.6667, 0.4604], ["C", 0.3333, 0.0, 0.4604], ["C", 0.1667, 0.1667, 0.4604], ["C", 0.3333, 0.5, 0.4604], ["C", 0.5, 0.8333, 0.4604], ["C", 0.5, 0.3333, 0.4604], ["C", 0.6667, 0.6667, 0.4604], ["C", 0.8333, 0.0, 0.4604], ["C", 0.6667, 0.1667, 0.4604], ["C", 0.8333, 0.5, 0.4604], ["C", 0.0, 0.8333, 0.4604], ["C", 0.0, 0.3333, 0.4604], ["Si", 0.1667, 0.6667, 0.4204], ["Si", 0.3333, 0.0, 0.4204], ["Si", 0.1667, 0.1667, 0.4204], ["Si", 0.3333, 0.5, 0.4204], ["Si", 0.5, 0.8333, 0.4204], ["Si", 0.5, 0.3333, 0.4204], ["Si", 0.6667, 0.6667, 0.4204], ["Si", 0.8333, 0.0, 0.4204], ["Si", 0.6667, 0.1667, 0.4204], ["Si", 0.8333, 0.5, 0.4204], ["Si", 0.0, 0.8333, 0.4204], ["Si", 0.0, 0.3333, 0.4204], ["C", 1.0, 0.5, 0.4072], ["C", 0.1667, 0.8333, 0.4072], ["C", 0.0, 0.0, 0.4072], ["C", 0.1667, 0.3333, 0.4072], ["C", 0.3333, 0.6667, 0.4072], ["C", 0.3333, 0.1667, 0.4072], ["C", 0.5, 0.5, 0.4072], ["C", 0.6667, 0.8333, 0.4072], ["C", 0.5, 1.0, 0.4072], ["C", 0.6667, 0.3333, 0.4072], ["C", 0.8333, 0.6667, 0.4072], ["C", 0.8333, 0.1667, 0.4072], ["Si", 1.0, 0.5, 0.3671], ["Si", 0.1667, 0.8333, 0.3671], ["Si", 0.0, 0.0, 0.3671], ["Si", 0.1667, 0.3333, 0.3671], ["Si", 0.3333, 0.6667, 0.3671], ["Si", 0.3333, 0.1667, 0.3671], ["Si", 0.5, 0.5, 0.3671], ["Si", 0.6667, 0.8333, 0.3671], ["Si", 0.5, 1.0, 0.3671], ["Si", 0.6667, 0.3333, 0.3671], ["Si", 0.8333, 0.6667, 0.3671], ["Si", 0.8333, 0.1667, 0.3671], ["C", 0.1667, 0.6667, 0.3537], ["C", 0.3333, 0.0, 0.3537], ["C", 0.1667, 0.1667, 0.3537], ["C", 0.3333, 0.5, 0.3537], ["C", 0.5, 0.8333, 0.3537], ["C", 0.5, 0.3333, 0.3537], ["C", 0.6667, 0.6667, 0.3537], ["C", 0.8333, 0.0, 0.3537], ["C", 0.6667, 0.1667, 0.3537], ["C", 0.8333, 0.5, 0.3537], ["C", 0.0, 0.8333, 0.3537], ["C", 0.0, 0.3333, 0.3537], ["H", 0.1667, 0.6667, 0.3311], ["H", 0.3333, 0.0, 0.3311], ["H", 0.1667, 0.1667, 0.3311], ["H", 0.3333, 0.5, 0.3311], ["H", 0.5, 0.8333, 0.3311], ["H", 0.5, 0.3333, 0.3311], ["H", 0.6667, 0.6667, 0.3311], ["H", 0.8333, 0.0, 0.3311], ["H", 0.6667, 0.1667, 0.3311], ["H", 0.8333, 0.5, 0.3311], ["H", 0.0, 0.8333, 0.3311], ["H", 0.0, 0.3333, 0.3311], ["Si", 0.9973, 0.4965, 0.0003], ["Si", 0.1682, 0.8338, 0.0016], ["Si", 0.9954, 0.9983, 0.0003], ["Si", 0.1562, 0.3311, 0.9993], ["Si", 0.3332, 0.6701, 0.0004], ["Si", 0.3338, 0.1688, 0.0017], ["Si", 0.4976, 0.4924, 0.999], ["Si", 0.6724, 0.8368, 0.9997], ["Si", 0.5007, 0.0018, 0.0013], ["Si", 0.6726, 0.3384, 0.9994], ["Si", 0.8364, 0.6617, 0.9995], ["Si", 0.8346, 0.1703, 0.0009], ["C", 0.1664, 0.6663, 0.0136], ["C", 0.3337, 0.0018, 0.014], ["C", 0.1643, 0.166, 0.0125], ["C", 0.3322, 0.4999, 0.0109], ["C", 0.5033, 0.8343, 0.0129], ["C", 0.5013, 0.3328, 0.0138], ["C", 0.6658, 0.6641, 0.011], ["C", 0.8331, 0.001, 0.0142], ["C", 0.6653, 0.1674, 0.013], ["C", 0.8351, 0.5003, 0.0148], ["C", 0.0007, 0.8336, 0.0127], ["C", 0.9985, 0.3341, 0.0151], ["Si", 0.1659, 0.6659, 0.0535], ["Si", 0.3335, 0.0007, 0.0538], ["Si", 0.1655, 0.1664, 0.0531], ["Si", 0.3328, 0.5, 0.0526], ["Si", 0.5012, 0.8336, 0.0533], ["Si", 0.5009, 0.3335, 0.0534], ["Si", 0.6662, 0.6656, 0.0525], ["Si", 0.8333, 0.0003, 0.0536], ["Si", 0.6664, 0.1671, 0.0532], ["Si", 0.8336, 0.4997, 0.0536], ["Si", 0.0001, 0.833, 0.0532], ["Si", 0.9995, 0.3334, 0.0539], ["C", 0.1667, 0.5, 0.0665], ["C", 0.3333, 0.8333, 0.0665], ["C", 0.1667, 1.0, 0.0665], ["C", 0.3333, 0.3333, 0.0665], ["C", 0.5, 0.6667, 0.0665], ["C", 0.5, 0.1667, 0.0665], ["C", 0.6667, 0.5, 0.0665], ["C", 0.8333, 0.8333, 0.0665], ["C", 0.6667, 1.0, 0.0665], ["C", 0.8333, 0.3333, 0.0665], ["C", 0.0, 0.6667, 0.0665], ["C", 0.0, 0.1667, 0.0665], ["Si", 0.1667, 0.5, 0.1067], ["Si", 0.3333, 0.8333, 0.1067], ["Si", 0.1667, 1.0, 0.1067], ["Si", 0.3333, 0.3333, 0.1067], ["Si", 0.5, 0.6667, 0.1067], ["Si", 0.5, 0.1667, 0.1067], ["Si", 0.6667, 0.5, 0.1067], ["Si", 0.8333, 0.8333, 0.1067], ["Si", 0.6667, 1.0, 0.1067], ["Si", 0.8333, 0.3333, 0.1067], ["Si", 0.0, 0.6667, 0.1067], ["Si", 0.0, 0.1667, 0.1067], ["C", 0.1667, 0.6667, 0.12], ["C", 0.3333, 0.0, 0.12], ["C", 0.1667, 0.1667, 0.12], ["C", 0.3333, 0.5, 0.12], ["C", 0.5, 0.8333, 0.12], ["C", 0.5, 0.3333, 0.12], ["C", 0.6667, 0.6667, 0.12], ["C", 0.8333, 0.0, 0.12], ["C", 0.6667, 0.1667, 0.12], ["C", 0.8333, 0.5, 0.12], ["C", 0.0, 0.8333, 0.12], ["C", 0.0, 0.3333, 0.12], ["Si", 0.1667, 0.6667, 0.16], ["Si", 0.3333, 0.0, 0.16], ["Si", 0.1667, 0.1667, 0.16], ["Si", 0.3333, 0.5, 0.16], ["Si", 0.5, 0.8333, 0.16], ["Si", 0.5, 0.3333, 0.16], ["Si", 0.6667, 0.6667, 0.16], ["Si", 0.8333, 0.0, 0.16], ["Si", 0.6667, 0.1667, 0.16], ["Si", 0.8333, 0.5, 0.16], ["Si", 0.0, 0.8333, 0.16], ["Si", 0.0, 0.3333, 0.16], ["C", 1.0, 0.5, 0.1732], ["C", 0.1667, 0.8333, 0.1732], ["C", 0.0, 0.0, 0.1732], ["C", 0.1667, 0.3333, 0.1732], ["C", 0.3333, 0.6667, 0.1732], ["C", 0.3333, 0.1667, 0.1732], ["C", 0.5, 0.5, 0.1732], ["C", 0.6667, 0.8333, 0.1732], ["C", 0.5, 1.0, 0.1732], ["C", 0.6667, 0.3333, 0.1732], ["C", 0.8333, 0.6667, 0.1732], ["C", 0.8333, 0.1667, 0.1732], ["Si", 1.0, 0.5, 0.2133], ["Si", 0.1667, 0.8333, 0.2133], ["Si", 0.0, 0.0, 0.2133], ["Si", 0.1667, 0.3333, 0.2133], ["Si", 0.3333, 0.6667, 0.2133], ["Si", 0.3333, 0.1667, 0.2133], ["Si", 0.5, 0.5, 0.2133], ["Si", 0.6667, 0.8333, 0.2133], ["Si", 0.5, 1.0, 0.2133], ["Si", 0.6667, 0.3333, 0.2133], ["Si", 0.8333, 0.6667, 0.2133], ["Si", 0.8333, 0.1667, 0.2133], ["C", 0.1667, 0.6667, 0.2267], ["C", 0.3333, 0.0, 0.2267], ["C", 0.1667, 0.1667, 0.2267], ["C", 0.3333, 0.5, 0.2267], ["C", 0.5, 0.8333, 0.2267], ["C", 0.5, 0.3333, 0.2267], ["C", 0.6667, 0.6667, 0.2267], ["C", 0.8333, 0.0, 0.2267], ["C", 0.6667, 0.1667, 0.2267], ["C", 0.8333, 0.5, 0.2267], ["C", 0.0, 0.8333, 0.2267], ["C", 0.0, 0.3333, 0.2267], ["H", 0.1667, 0.6667, 0.2493], ["H", 0.3333, 0.0, 0.2493], ["H", 0.1667, 0.1667, 0.2493], ["H", 0.3333, 0.5, 0.2493], ["H", 0.5, 0.8333, 0.2493], ["H", 0.5, 0.3333, 0.2493], ["H", 0.6667, 0.6667, 0.2493], ["H", 0.8333, 0.0, 0.2493], ["H", 0.6667, 0.1667, 0.2493], ["H", 0.8333, 0.5, 0.2493], ["H", 0.0, 0.8333, 0.2493], ["H", 0.0, 0.3333, 0.2493], ["O", 0.0518, 0.749, 0.8098], ["Nb", 0.673, 0.595, 0.6454], ["O", 0.9081, 0.2265, 0.7339], ["O", 0.8512, 0.6527, 0.9656], ["O", 0.1626, 0.3278, 0.6164], ["O", 0.657, 0.025, 0.7737], ["Nb", 0.0132, 0.3002, 0.8393], ["Nb", 0.8397, 0.539, 0.7539], ["O", 0.4974, 0.0154, 0.6146], ["O", 0.0542, 0.2296, 0.9024], ["O", 0.717, 0.477, 0.6607], ["O", 0.8576, 0.8172, 0.8111], ["O", 0.7471, 0.336, 0.7672], ["O", 0.8366, 0.8196, 0.9231], ["O", 0.8466, 0.4533, 0.7166], ["O", 0.3548, 0.6232, 0.8919], ["O", 0.9347, 0.7572, 0.7641], ["P", 0.8351, 0.9191, 0.9445], ["O", 0.4432, 0.8872, 0.739], ["Nb", 0.818, 0.2783, 0.7046], ["O", 0.1255, 0.3201, 0.9659], ["Nb", 0.3449, 0.4958, 0.6865], ["O", 0.1623, 0.693, 0.8656], ["O", 0.9906, 0.0131, 0.6152], ["O", 0.5639, 0.8215, 0.8151], ["O", 0.635, 0.1302, 0.7086], ["O", 0.4738, 0.9795, 0.9658], ["Nb", 0.5843, 0.6539, 0.7259], ["O", 0.8511, 0.3411, 0.9226], ["O", 0.4823, 0.4541, 0.9638], ["O", 0.0226, 0.4951, 0.6147], ["O", 0.4672, 0.4386, 0.8893], ["Nb", 0.6895, 0.7731, 0.8355], ["O", 0.8983, 0.3213, 0.861], ["O", 0.7109, 0.5859, 0.7339], ["O", 0.6648, 0.0018, 0.6601], ["O", 0.7926, 0.8047, 0.6606], ["Nb", 0.3295, 0.9752, 0.6434], ["O", 0.8041, 0.1391, 0.6145], ["O", 0.0312, 0.5734, 0.7626], ["O", 0.1009, 0.4999, 0.819], ["Nb", 0.1568, 0.1502, 0.6459], ["P", 0.4011, 0.3105, 0.9458], ["O", 0.4029, 0.4762, 0.7246], ["O", 0.6592, 0.8562, 0.7097], ["Nb", 0.8024, 0.9607, 0.6434], ["O", 0.1479, 0.4772, 0.6743], ["Nb", 0.2736, 0.4233, 0.8937], ["O", 0.5316, 0.4949, 0.6153], ["O", 0.3755, 0.5496, 0.6473], ["O", 0.9911, 0.4873, 0.9662], ["O", 0.3907, 0.6866, 0.7008], ["P", 0.3366, 0.8453, 0.9538], ["O", 0.6904, 0.3619, 0.9659], ["O", 0.8387, 0.1787, 0.9673], ["Nb", 0.8116, 0.2029, 0.77], ["O", 0.3364, 0.7064, 0.9651], ["O", 0.6966, 0.8541, 0.9644], ["O", 0.3116, 0.6296, 0.7774], ["O", 0.7534, 0.8607, 0.8707], ["O", 0.1935, 0.848, 0.6153], ["O", 0.5707, 0.725, 0.76], ["O", 0.8508, 0.0496, 0.9268], ["O", 0.2678, 0.2939, 0.6714], ["O", 0.137, 0.4704, 0.9171], ["O", 0.558, 0.5853, 0.6822], ["O", 0.684, 0.3176, 0.6131], ["O", 0.9267, 0.231, 0.8002], ["Nb", 0.5073, 0.8932, 0.7036], ["O", 0.9794, 0.1125, 0.6618], ["O", 0.0746, 0.9761, 0.8868], ["O", 0.5832, 0.2868, 0.8744], ["O", 0.9698, 0.9832, 0.9655], ["O", 0.709, 0.4986, 0.91], ["P", 0.9134, 0.7269, 0.7963], ["O", 0.9708, 0.1083, 0.8497], ["Nb", 0.4758, 0.8275, 0.7808], ["O", 0.3123, 0.6769, 0.6139], ["O", 0.1867, 0.007, 0.6619], ["O", 0.5033, 0.1553, 0.6572], ["O", 0.0176, 0.6384, 0.9186], ["O", 0.6761, 0.8353, 0.6136], ["O", 0.3302, 0.8496, 0.7974], ["Nb", 0.9396, 0.017, 0.8862], ["O", 0.8245, 0.6673, 0.6154], ["O", 0.2074, 0.3809, 0.8575], ["O", 0.7968, 0.5622, 0.795], ["O", 0.4945, 0.2805, 0.9251], ["Nb", 0.8486, 0.5119, 0.9381], ["O", 0.2854, 0.3152, 0.9292], ["O", 0.3641, 0.8787, 0.6712], ["O", 0.3336, 0.8489, 0.9223], ["Nb", 0.1857, 0.5061, 0.6358], ["O", 0.3399, 0.1793, 0.9663], ["Nb", 0.1942, 0.6666, 0.8995], ["O", 0.8381, 0.2923, 0.6648], ["Nb", 0.6741, 0.1865, 0.6407], ["O", 0.5961, 0.5909, 0.8402], ["O", 0.1996, 0.8421, 0.9663], ["Nb", 0.9777, 0.2841, 0.9358], ["O", 0.3047, 0.1499, 0.6159], ["P", 0.5681, 0.3767, 0.8955], ["Nb", 0.1607, 0.6465, 0.7944]]}, "definitions": "The barrier for holes is the channel's valence edge less the insulator's, and that for electrons is the insulator's conduction edge less the channel's. By our own rule, the glass's valence edge passes over one filled level for every 20 anions, which in oxides usually puts it 0.2 to 0.7 eV under the highest, and with nitrogen can put it further. Its conduction edge passes over up to as many empty levels that are spread over fewer than ten atoms.", "run_times": ["r²SCAN and HSE06 on the channel's crystal (8 atoms): 8 s on 16 vCPUs (Intel Xeon).", "melt, quench and vibrations of the glass with PET-MAD, 6 runs (105 atoms): 912 to 1,042 s each on 4 vCPUs (Intel Xeon).", "r²SCAN relaxation of the glass in the DFT code, 6 runs (105 atoms): 412 to 742 s each on 16 vCPUs (AMD EPYC, Intel Xeon).", "levels of the glass in the DFT code, once with HSE06 and twice with dielectric-dependent PBE0, 6 runs (105 atoms): 262 to 660 s each on 16 vCPUs (AMD EPYC).", "melt and quench of the insulator on the channel with PET-MAD, 10 runs (271 atoms): 1,289 to 2,453 s each on 16 vCPUs (AMD EPYC).", "r²SCAN relaxation of the stack in the DFT code, 10 runs (367 atoms): 304 to 1,024 s each on 16 vCPUs (AMD EPYC, Intel Xeon)."]}